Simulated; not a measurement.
{"step": "CH3C(CH2)NCH* → CH2C(CH2)NCH* + H*", "face": "NiSi(010)", "about": "Part of a network of reactions for the thermal atomic layer deposition of NiSi on itself. The slab was cut from the crystal at rev-vdW-DF2's lattice (a = 5.156, b = 3.364, c = 5.600 Å), and is 6.7 Å thick, with its lowest 40% of atoms held and Ni and Si outermost. In rev-vdW-DF2 its surface energy is 16% above that of the lowest face that was tried, (111), at chemical potentials midway between those of the film's equilibria with its two neighbouring solids. In rev-vdW-DF2's tests of this slab with Cl, CO and an adatom, a finer k-mesh than the energies' moved an energy of adsorption by up to 0.01 eV (0.9%), a wider cell (where the site was the same) by 0.05 eV (3.9%), and more held layers by 0.03 eV (2.3%), where the percentages are of those energies' mean size. Large adsorbates in the wide cell also shift the top atoms sideways, by up to 0.5 Å, which those tests don't cover. ", "method": "Plane-wave PAW DFT in our DFT code. rev-vdW-DF2 made the structures and vibrations, from starts that learned potentials proposed, and r²SCAN+rVV10, optB88-vdW and RPBE are single points on those structures. optB88-vdW is close kin to rev-vdW-DF2, so their agreement shows little, and RPBE has no dispersion, so it binds large fragments too weakly. A star marks what is adsorbed. Each fragment is alone in its cell on a clean face, where a film that grows is crowded and rough. Energies are electronic, with no zero-point energy unless they say so. The slab is Ni40Si40, with its lowest 32 atoms held, in a cell of 1.16 nm² by 25 Å, with a dipole correction. Its k-mesh is 2×2 shifted for structures and 3×3 shifted for energies, which are extrapolated from a Gaussian smearing of 0.2 eV. Each energy had a search for lower electronic states. rev-vdW-DF2's also tested for a magnet, and the other methods have spin only where it found one. Wavenumbers are with the slab held still, so by the reduced mass the stretch of a bond to one of its atoms is too low, by up to about half where that atom is much the lighter. Reactants and products are each at their lowest found, and apart, from runs that aren't among those timed here. Atoms count as bonded within 1.22 times the sum of their covalent radii plus 0.1 Å, and hollows of different stacking aren't told apart.", "search": "The learned potential PET-MAD began 18 scans and 40 guesses with the bonds half made, and refined the lowest, which it also tried at 24 other places. Another learned potential climbed from 32 copies of the lowest tops. DFT tried 3 of the lowest paths, and a lower one may exist. Moves between sites and conformers are taken to be faster than the step. One calculator jumped between all these structures, which is the likely cause of any warning on its trajectory's energy.", "known_errors": ["Against 15 barriers of small molecules on Ru, Rh, Ir and NiAl, derived from measurements (three are those of functionals that match molecular beams, one of them RPBE), the mean absolute error was 0.41 eV (46% of the mean size) in rev-vdW-DF2, 0.50 (55%) in r²SCAN+rVV10, 0.35 (39%) in optB88-vdW and 0.16 (18%) in RPBE. On average rev-vdW-DF2 put the 7 from the gas 0.56 eV (77%) too low, the 5 splittings on the surface 0.29 eV (31%) too low and the 3 recombinations 0.28 eV (22%) too high. In rev-vdW-DF2, 29 differences between them of over 0.2 eV (0.87 on average) were 58% off, and 86% had the right sign. So rev-vdW-DF2 missed our pass mark (0.2 eV and 25%, with differences under 50% off and 85% right in sign). RPBE met it. Trends between faces are barely tested. No measured case had a halogen, a precursor or a large ligand, or was on Mo or a silicide.", "A random 162 steps were searched again on PET-MAD alone, about three times as hard and from another seed. In rev-vdW-DF2 its top was over 0.1 eV lower (about 14% of a typical barrier) in 24, and that much higher in 11. Only 10 of the lower ones were converged saddles that lead to the products, and those were at most 0.5 eV lower.", "As a test of the program alone, VASP made r²SCAN+rVV10 single points on the same structures for 1099 steps of smaller fragments without spin. Its barriers differed from our DFT code's by a mean 0.004 eV (0.6% of their mean size), and by at most 0.03."], "outcome": "The top is a saddle that was converged on DFT's forces, with a negative curvature along its mode. DFT relaxations from its two sides gave the structures before and after it. Those could stop at 0.05 eV/Å, so either may be a shelf and no true minimum.", "top_above_the_reactants_eV": {"rev-vdW-DF2": 0.97, "r²SCAN+rVV10": 1.04, "optB88-vdW": 1.01, "RPBE": 1.12, "range": "0.15 eV, 14% of their mean size (0.07 eV without RPBE)"}, "reaction_energy_eV": {"rev-vdW-DF2": 0.1, "r²SCAN+rVV10": 0.03, "optB88-vdW": 0.1, "RPBE": 0.25, "range": "0.22 eV, 183% of their mean size (0.07 eV without RPBE)", "signs": "too near zero to tell"}, "rates": {"about": "By transition-state theory, at kT/h over the highest in free energy of the top and the two sides, with no tunnelling, diffusion or count of equivalent paths. Where two fragments meet, a constant is per site, and is to be multiplied by both coverages. The adsorbate's atoms vibrate harmonically on a rigid slab, with imaginary modes and those under 50 cm⁻¹ raised to that, which understates the entropy of what is loosely bound.", "°C": [200, 300, 400], "forward": {"rev-vdW-DF2_zero_point_change_to_the_top_eV": -0.18, "rev-vdW-DF2_prefactor_over_the_top_at_300_°C_per_s": "3.1e+12", "log10_rate_constant_per_s": {"rev-vdW-DF2": [4.0, 5.5, 6.6], "r²SCAN+rVV10": [3.3, 4.9, 6.1], "optB88-vdW": [3.5, 5.1, 6.3], "RPBE": [2.4, 4.2, 5.5], "range": [1.6, 1.3, 1.1], "range_without_RPBE": [0.7, 0.6, 0.5]}}, "backward": {"rev-vdW-DF2_zero_point_change_to_the_top_eV": -0.08, "rev-vdW-DF2_prefactor_over_the_top_at_300_°C_per_s": "6.8e+12", "log10_rate_constant_per_s": {"rev-vdW-DF2": [4.3, 5.8, 6.9], "r²SCAN+rVV10": [2.9, 4.6, 5.9], "optB88-vdW": [3.8, 5.4, 6.6], "RPBE": [4.4, 5.9, 6.9], "range": [1.5, 1.3, 1.0], "range_without_RPBE": [1.4, 1.2, 1.0]}}}, "in_rev-vdW-DF2": {"apart": {"CH3C(CH2)NCH*": "C to 1 Ni and 1 Si; N to 1 Si; C to 1 Si", "CH2C(CH2)NCH*": "C to 1 Si (×2); N to 1 Si; C to 1 Ni", "H*": "H to 1 Si"}, "along_the_path": {"before": {"eV_against_the_top_on_the_structures_mesh": -0.97, "parting_C8–H9_Å": 1.11, "bonded": "C to 1 Ni and 1 Si; N to 1 Si; C to 1 Si"}, "top": {"eV_against_the_top_on_the_structures_mesh": 0.0, "parting_C8–H9_Å": 1.74, "bonded": "C to 1 Ni and 1 Si; N to 1 Si; C to 1 Si; H to 1 Ni"}, "after": {"eV_against_the_top_on_the_structures_mesh": -0.28, "parting_C8–H9_Å": 3.3, "bonded": "C to 1 Ni and 1 Si; N to 1 Si; C to 1 Si; H to 2 Ni"}}, "at_the_top": {"bonds_to_the_slab_Å": {"C1–Si(s)": [1.83], "C1–Ni(s)": [2.19], "N3–Si(s)": [1.84], "C5–Si(s)": [1.97], "H9–Ni(s)": [1.72]}, "own_bonds_Å": {"C1–N3": 1.41, "N3–C4": 1.38, "C4–C5": 1.48, "C4–C8": 1.39}, "bader_charge_e": -2.05, "bader_charges_e": {"C1": -0.48, "N3": -1.41, "C4": 0.41, "C5": -0.58, "C8": -0.08}, "work_function_eV": {"clean": 5.01, "with_it": 4.54}, "d_band_centre_of_the_bonded_atoms_when_clean_eV": -1.77, "largest_move_of_a_slab_atom_Å": 0.19, "wavenumbers_cm-1": "757i 167 185 226 285 337 379 429 479 536 561 636 716 728 743 786 878 897 977 999 1019 1063 1121 1240 1298 1362 1402 1493 2902 3006 3030 3078 3166", "structure_Å": "C1 0.00 0.00 1.40; H2 0.42 -0.30 2.37; N3 -0.78 1.18 1.43; C4 -0.31 2.25 2.16; C5 -0.80 3.61 1.80; H6 -0.47 4.35 2.55; H7 -1.89 3.68 1.69; C8 0.92 2.18 2.81; H9 1.67 2.04 1.25; H10 1.38 1.25 3.12; H11 1.29 3.08 3.29; Si(s) 0.08 -1.17 0.00; Ni(s) 1.65 0.53 0.06; Si(s) -1.91 1.39 -0.01; Si(s) 0.04 4.01 0.07; Ni(s) 2.21 3.04 -0.04"}}, "run_times": ["a search for a fragment's poses with the learned potential PET-MAD (91 atoms): 763 s on 16 vCPUs (AMD EPYC).", "a search for a step's saddles with the learned potential PET-MAD (91 atoms): 657 s on 16 vCPUs (Intel Xeon).", "rev-vdW-DF2 search for a saddle and its ends in our DFT code, with the learned potential PET-MAD choosing the steps, 2 runs (91 atoms): 368 to 902 s each on 16 vCPUs (AMD EPYC, Intel Xeon).", "rev-vdW-DF2 relaxation of a slab in our DFT code (80 atoms): 40 s on 16 vCPUs (Intel Xeon).", "rev-vdW-DF2 single point on a slab in our DFT code, with a search for lower electronic states, 3 runs (80 to 91 atoms): 38 to 545 s each on 16 vCPUs (AMD EPYC, Intel Xeon).", "r²SCAN+rVV10 single point on a slab in our DFT code, with a search for lower electronic states, 2 runs (80 to 91 atoms): 169 to 477 s each on 16 vCPUs (AMD EPYC, Intel Xeon).", "optB88-vdW single point on a slab in our DFT code, with a search for lower electronic states, 2 runs (80 to 91 atoms): 35 to 63 s each on 16 vCPUs (AMD EPYC).", "RPBE single point on a slab in our DFT code, with a search for lower electronic states, 2 runs (80 to 91 atoms): 28 to 43 s each on 16 vCPUs (AMD EPYC).", "searches for saddles and their ends with a learned potential, and not DFT (91 atoms): 26 s on one shared H100.", "rev-vdW-DF2 force constants of an adsorbate by finite differences in our DFT code, 2 runs (91 atoms): 411 to 1,577 s each on 16 vCPUs (AMD EPYC, Intel Xeon)."]}